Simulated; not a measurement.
{"formula": "ZnPbP14", "space_group": "Pnma", "property": "refractive index and optical absorption", "method": {"name": "r²SCAN by independent particles, moved to HSE06's gap, without excitons, local fields, phonons or spin–orbit coupling", "program": "dft", "known_error": "In our tests on 54 crystals with direct gaps over 1.2 eV, it missed the refractive index measured below the gap by 3% on average, while Abbe numbers were about a quarter too high, and absorption near the edge was often only half the measured."}, "notes": ["If p, d or f levels of Pb form a band edge, spin–orbit coupling mixes them, which can brighten a weak or forbidden transition, though not one that parity forbids, and can shrink the spread between polarisations.", "The onsets share the error of HSE06's gap. In our tests on 150 semiconductors to which it gave 1 to 4 eV, HSE06 missed the measured gap by 0.3 eV on average, and was up to about 1 eV too narrow in ionic ones."], "caution": "Some of these results are doubtful; see the notes after them.", "structure": {"cell": {"a": 12.962, "b": 9.836, "c": 10.756}, "sites": [["Zn", "4c", 0.1738, 0.25, -0.0058], ["Pb", "4c", 0.32, 0.25, 0.5869], ["P", "4c", 0.0277, 0.25, 0.8465], ["P", "4c", 0.0932, 0.25, 0.3944], ["P", "4c", 0.3168, 0.25, 0.8489], ["P", "4c", 0.4504, 0.25, 0.2229], ["P", "8d", 0.024, 0.5779, 0.8515], ["P", "8d", 0.0575, 0.0832, 0.7144], ["P", "8d", 0.0864, 0.5778, 0.4097], ["P", "8d", 0.143, 0.055, 0.1248], ["P", "8d", 0.185, 0.079, 0.3208]], "relaxed_in": "r²SCAN", "starting_structure": "a calculated one from the Materials Project"}, "values": {"refractive_index_at_long_wavelengths": 3.12, "electronic_permittivity": 9.76, "refractive_index_at_589_nm": 3.59, "refractive_index_at_589_nm_by_polarisation": {"along a": 3.39, "along b": 3.73, "along c": 3.63}, "birefringence_at_long_wavelengths": 0.249, "birefringence_at_589_nm": 0.345, "abbe_number": null, "onset_of_direct_absorption_at_1_per_μm_eV": 2.25, "onset_above_band_gap_eV": 0.33, "onset_of_direct_absorption_at_10_per_μm_eV": 2.68, "direct_absorption_at_589_nm_per_μm": 0.23, "efficiency_of_an_ideal_solar_cell_0.5_μm_thick_by_direct_absorption_percent": 15.7}, "ground_state": {"method": "r²SCAN", "program": "dft", "energy_above_hull_meV_per_atom": 0, "magnetic_order": "none"}, "notes_on_the_results": {"notes": ["Every transition is moved up by 0.46 eV, which makes the least direct gap 1.92 eV, as in HSE06. That is also its band gap. The calculated cell is nearly 3 copies of a smaller one, whose bands it folds together, so the least direct gap here may be an indirect gap of that smaller cell.", "The transition across r²SCAN's least direct gap, at Γ in this cell's folded zone, is forbidden or nearly so: its Kane energy 2|p|²/m is under 0.01 eV. The first transition at that point whose mean Kane energy is 1 eV or more lies 0.92 eV higher.", "Direct absorption that is under 1 per μm, but can still matter in a thick piece, begins at the least direct gap of 1.92 eV.", "Some polarisation reaches 1 per μm at 2.15 eV, and at 2.36 eV all of them do, a spread of 0.21 eV. By axis, it is first reached at 2.35 eV along a, 2.15 eV along b and 2.18 eV along c.", "Up to 9 eV, the mean ε₂, smoothed by 0.1 eV, has a peak of 17 at 5.6 eV.", "Light of 589 nm lies above the direct gap, so the index there is the real part of a complex one, which we haven't tested and which can change fast with the wavelength. The mean index rises by 0.5056 from 656 to 486 nm, for an Abbe number of 5.1, which doesn't count, since the crystal absorbs at or near those wavelengths.", "Sunlight (AM1.5G) offers 16.5 mA/cm² above the band gap of 1.92 eV, of which a film 500 nm thick on a mirror, with no reflection at its front, absorbs 10.6. With only the radiative loss of a perfect absorber with that gap, a film's efficiency would be 15.7%.", "The remaining notes are on the crystal's structure and ground state.", "Learned potentials relaxed some other structures of this formula and put them higher, and DFT didn't calculate them, so one may still be lower.", "Spin–orbit coupling narrows the gap in r²SCAN little, if at all. In our tests on such compounds of Pb, Bi or Po, that gap was typically 20 to 30% narrower than HSE06's, which may itself be too wide."]}, "run_times": {"this_property": ["HSE06 single point with band energies (64 atoms, 4 k-points, bands at 7 k-points): 99 s on 32 vCPUs (Intel Xeon).", "r²SCAN single point with independent-particle optics (64 atoms, 3×3×3 k-mesh, 449 bands, k·p interpolation between the k-points): 2.8 min on 16 vCPUs (Intel Xeon).", "r²SCAN single point with independent-particle optics (64 atoms, 3×3×3 k-mesh, 1 k-point for the optics, 90 empty bands): 1.9 min on 16 vCPUs (Intel Xeon).", "Together these used 2.1 vCPU-hours."]}}